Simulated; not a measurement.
{"film": "amorphous In–Zn oxide (In:Zn = 1:1)", "defect": "an oxygen vacancy", "method": "Plane-wave PAW DFT in VASP 6.6.1, with the potentials In_d, Ga_d_GW, Zn, O and H, at 450 eV, in a periodic amorphous cell of about 72 metal atoms, made self-consistent at the one k-point (¼, ¼, ¼). Each run begins with a rough one in PBEsol, which in a charged cell gives a BRMIX warning, as it starts from neutral atoms. Every run is a single point at a structure that r²SCAN relaxed in our DFT code, in a cell that a learned potential had quenched. A defect's structure is a minimum from a search about one site. It needn't be the lowest there, nor its charge the stable one. The cell has one defect for about 100 O, and a uniform background cancels any charge. Its O are matched to the perfect film's by the least movement, which also names any vacant site, and a distance from the defect is from the nearest of that site and its H. The O K edge is the absorption of X-rays by one O's 1s electron, in the dipole approximation, as the mean of three polarisations. The cell is made self-consistent, without spin, with a whole 1s electron or half of one taken from that O and from the cell, in the meta-GGA r²SCAN or LAK. With that density held, the empty levels are found at four special k-points. A line's energy is its level, plus the cost in total energy of the whole hole in the same functional, plus one constant for each method, which puts crystalline ZnO's highest peak at 537.6 eV, the median of seven published spectra, which span 1.1 eV. Lines are Gaussians, 1 eV wide at half height, and there are no vibrations or excitations of a second electron. Everything is for 528 to 548 eV. The edge is where the cross-section first reaches 0.25 Mb, the mean energy is weighted by it, and a peak is a maximum that stands out by 3% of the highest. An initial-state shift is the depth of r²SCAN's 1s level with no hole, less the mean in the perfect cell. For that, the levels of the half of the atoms that lie furthest from the defect are aligned with the perfect cell's. The O is the hydroxyl's, or at a vacancy the one within 4 Å whose level the vacancy changes most, up or down. It's compared with the O at the same site of the perfect film. A film's spectrum would be the mean over all its O. In, Ga and Zn count as bonded to O within 2.65, 2.35 and 2.5 Å, and to H within 2.45, 2.2 and 2.25, and H to O within 1.3.", "film's_making": "The film is modelled by 7 cubic, periodic and stoichiometric cells of 162 atoms, with no surface and no hydrogen of their own. A learned potential cooled each from a melt, at 10 K/ps from 1,900 to 700 K, at no pressure. 5 more of this film's cells were dropped for beginning to crystallise. r²SCAN relaxed the cells to zero pressure, though a cube keeps a shear stress of about 1 GPa, and aged them: it put a vacancy (neutral, and +2) or a proton at each O, or a hydride beside each metal atom, relaxed, undid that and relaxed again, and kept any form that was over 0.04 eV lower with no O–O or metal–metal bond. A wider search can still find lower ones. A sputtered or ALD film isn't made so, and its structure may differ.", "known_errors": "At three sites in r²SCAN with a whole hole, a 3×3×3 mesh in place of the four k-points changed the cross-section by 1% on average, and moved the edge and peaks by at most 0.1 eV, though a faint peak can come or go. No larger cell was tried, and no second code has repeated a spectrum.", "lab_check": "Six measured peaks of crystalline β-Ga₂O₃, In₂O₃ and Mg(OH)₂ were compared with our nearest ones. On the scale that we had fixed beforehand, from the highest peaks of ZnO and MgO, r²SCAN's with a whole hole were 1.0 eV off on average, or 30% of the peaks' spacing, which misses our bar of 15%. That matched different peaks of MgO, so after seeing the spectra we set the scale here on ZnO alone. On it the miss is 0.5 eV (15%) with a whole hole in either functional, which is no fresh test. Half a hole does as well on the oxides, but gives no separate first peak in the hydroxide. The heights weren't checked, and we found no measured spectrum of a film like these or of a defect.", "series": "O K edges: oxygen vacancies in amorphous In–Zn oxide (In:Zn = 1:1)", "cell": {"name": "cell 5, site 127", "atoms_with_no_defect": "In36 Zn36 O90", "side_Å": 12.79, "film's_density_g/cm³": 6.32}, "charge": "0", "metals_about_the_vacant_site_in_the_perfect_film": "InZn2", "atoms_within_4_Å_of_the_defect_or_described_below,_by_their_numbers_in_this_cell,_xyz_in_Å": "the vacant site: 0.00 0.00 0.00; In 12: 0.52 0.47 0.99; Zn 51: -0.72 1.06 -1.21; Zn 55: 0.38 -1.33 -1.15; O 98: 0.53 -1.18 2.26; O 149: 2.12 -1.79 -0.14; O 151: -0.44 2.12 1.87; O 76: 2.49 1.18 0.90; O 110: -0.46 -2.92 -0.25; O 124: 0.66 2.70 -1.07; O 132: -2.48 -1.34 1.45; In 32: 1.01 -2.97 1.35; O 152: -0.67 1.26 -3.13; O 81: -2.40 2.20 -1.16; Zn 49: 3.43 -0.45 0.52; O 100: 0.58 -1.71 -3.02; Zn 40: 2.50 2.69 -0.27; In 3: -1.30 -1.52 3.21", "O": "atom 151", "is": "the most changed O within 4 Å", "neighbours_(and_how_many_O_each_metal_has)": "Zn at 1.95 Å (4 O), Zn at 1.96 Å (4 O), In at 2.10 Å (3 O), In at 2.51 Å (5 O)", "from_the_defect_Å": 2.86, "in_the_perfect_film": "Zn at 1.89 Å (4 O), Zn at 1.96 Å (5 O), In at 2.06 Å (5 O)", "moved_from_there_Å": 0.43, "initial-state_shift_in_r²SCAN_eV": 0.13, "of_which_the_change_from_the_perfect_film_eV": 0.49, "absorption_in_the_perfect_film": {"cross-section_in_Mb_at_every_0.5_eV_from_528_eV": {"r²SCAN, whole hole": "0.00 0.00 0.00 0.00 0.02 0.06 0.16 0.34 0.54 0.69 0.77 0.79 0.78 0.71 0.69 0.73 0.86 0.91 0.80 0.64 0.57 0.54 0.47 0.39 0.36 0.37 0.40 0.43 0.46 0.47 0.46 0.43 0.40 0.37 0.36 0.37 0.40 0.46 0.50 0.47 0.47", "r²SCAN, half a hole": "0.00 0.00 0.00 0.02 0.05 0.11 0.24 0.39 0.52 0.62 0.74 0.86 0.86 0.80 0.76 0.85 1.01 1.09 0.97 0.82 0.77 0.69 0.56 0.48 0.47 0.48 0.49 0.53 0.56 0.55 0.53 0.51 0.46 0.43 0.41 0.43 0.49 0.54 0.52 0.52 0.55", "LAK, whole hole": "0.00 0.00 0.00 0.00 0.02 0.07 0.18 0.36 0.54 0.69 0.76 0.77 0.77 0.71 0.67 0.70 0.84 0.90 0.76 0.60 0.54 0.53 0.46 0.38 0.35 0.36 0.39 0.42 0.44 0.45 0.44 0.41 0.39 0.38 0.36 0.37 0.40 0.45 0.48 0.45 0.45"}, "peaks_in_eV_(and_Mb)": {"r²SCAN, whole hole": "533.7 (0.80), 536.4 (0.92), 542.4 (0.47), 547.0 (0.50)", "r²SCAN, half a hole": "533.7 (0.87), 536.4 (1.09), 542.1 (0.56)", "LAK, whole hole": "533.7 (0.78), 536.4 (0.90), 542.6 (0.46), 546.9 (0.48)"}, "edge_eV": {"r²SCAN, whole hole": 531.27, "r²SCAN, half a hole": 531.05, "LAK, whole hole": 531.21}, "mean_energy_eV": {"r²SCAN, whole hole": 538.59, "r²SCAN, half a hole": 538.68, "LAK, whole hole": 538.55}}, "absorption_with_the_defect": {"cross-section_in_Mb_at_every_0.5_eV_from_528_eV": {"r²SCAN, whole hole": "0.00 0.00 0.00 0.00 0.01 0.03 0.09 0.22 0.53 0.97 0.99 0.75 0.72 0.77 0.74 0.72 0.74 0.74 0.75 0.72 0.62 0.54 0.51 0.51 0.43 0.35 0.34 0.35 0.38 0.40 0.42 0.45 0.43 0.39 0.36 0.38 0.40 0.42 0.44 0.40 0.38", "r²SCAN, half a hole": "0.00 0.00 0.00 0.01 0.03 0.07 0.14 0.31 0.67 0.92 0.88 0.85 0.91 0.89 0.81 0.81 0.87 0.93 0.97 0.89 0.78 0.70 0.68 0.60 0.48 0.43 0.41 0.44 0.45 0.47 0.51 0.52 0.48 0.44 0.44 0.45 0.47 0.49 0.45 0.41 0.45", "LAK, whole hole": "0.00 0.00 0.00 0.00 0.01 0.03 0.10 0.25 0.59 0.99 0.93 0.71 0.73 0.77 0.73 0.69 0.70 0.72 0.72 0.68 0.58 0.51 0.49 0.48 0.42 0.34 0.33 0.34 0.37 0.38 0.40 0.43 0.42 0.38 0.37 0.38 0.40 0.42 0.44 0.40 0.37"}, "peaks_in_eV_(and_Mb)": {"r²SCAN, whole hole": "532.7 (1.05), 534.5 (0.77), 537.1 (0.75), 543.6 (0.45), 546.9 (0.44)", "r²SCAN, half a hole": "532.6 (0.93), 534.2 (0.92), 536.9 (0.97), 543.3 (0.52), 546.5 (0.49)", "LAK, whole hole": "532.7 (1.02), 534.4 (0.77), 536.9 (0.72), 543.6 (0.43), 546.9 (0.44)"}, "edge_eV": {"r²SCAN, whole hole": 531.57, "r²SCAN, half a hole": 531.38, "LAK, whole hole": 531.5}, "mean_energy_eV": {"r²SCAN, whole hole": 538.45, "r²SCAN, half a hole": 538.45, "LAK, whole hole": 538.41}}, "change_from_the_perfect_film_eV": {"edge": {"r²SCAN, whole hole": 0.3, "r²SCAN, half a hole": 0.33, "LAK, whole hole": 0.28}, "mean energy": {"r²SCAN, whole hole": -0.15, "r²SCAN, half a hole": -0.23, "LAK, whole hole": -0.14}}, "run_times": ["r²SCAN ground state, with core levels and field gradients, in VASP, 2 runs (161 to 162 atoms): 509 to 1,143 s each on 16 vCPUs (AMD EPYC, Intel Xeon).", "r²SCAN single point with a core hole, and its absorption at that density, in VASP, 2 runs (161 to 162 atoms): 1,783 to 2,194 s each on 16 vCPUs (AMD EPYC, Intel Xeon).", "r²SCAN single point with half a core hole, and its absorption at that density, in VASP, 2 runs (161 to 162 atoms): 2,013 to 2,331 s each on 16 vCPUs (AMD EPYC, Intel Xeon).", "LAK single point with a core hole, and its absorption at that density, in VASP, 2 runs (161 to 162 atoms): 1,488 to 2,285 s each on 16 vCPUs (AMD EPYC, Intel Xeon).", "LAK ground state, with core levels and field gradients, in VASP, 2 runs (161 to 162 atoms): 929 to 986 s each on 16 vCPUs (AMD EPYC)."]}